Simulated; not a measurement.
{"formula": "La3Te4", "space_group": "I-43d", "property": "sound speeds, the Debye temperature, and rough estimates of the thermal conductivity", "method": {"name": "Christoffel's equation for sound, starting from the crystal as relaxed in r²SCAN", "program": "dft", "run_in": "r²SCAN", "by_quantity": ["Debye temperature, longitudinal speed of sound, transverse speed of sound: r²SCAN, from the elastic constants"], "in_general": "The elastic constants, from strained cells in the ground state's own method, give the speeds and the Debye temperature. Cahill's model gives the conductivity of a glass, and Slack's formula a rough one for the crystal, with no scattering calculated and the anharmonicity guessed from Poisson's ratio. In our test on 51 measured crystals, with r²SCAN's elastic constants, Slack's was typically off by a factor of 2.6, either way. The ground state's own program gives the stresses. Our own scripts fit the elastic constants to them, and apply the published formulas."}, "caution": "Some of these results are doubtful; see the notes after them.", "structure": {"cell": {"a": 9.716}, "sites": [["La", "12a", 0.375, 0, 0.25], ["Te", "16c", 0.0749, 0.0749, 0.0749]], "relaxed_in": "r²SCAN", "starting_structure": "a measured one from the Crystallography Open Database"}, "values": {"longitudinal_sound_speed_of_a_polycrystal_in_km/s": 3.53, "shear_sound_speed_of_a_polycrystal_in_km/s": 1.81, "Debye_mean_of_the_sound_speeds_in_km/s": 2.02, "highest_sound_speed_in_any_direction_in_km/s": 3.63, "lowest_sound_speed_in_any_direction_in_km/s": 1.72, "acoustic_impedance_of_a_polycrystal_in_MRayl": 23.7, "Debye_temperature_from_the_elastic_constants_in_K": 188, "least_lattice_thermal_conductivity_at_300_K_by_Cahill's_model_in_W/(m_K)": 0.38, "lattice_thermal_conductivity_at_300_K_by_Slack's_formula_in_W/(m_K)": null}, "notes_on_the_results": {"notes": ["Sound, from the elastic constants by the DFT code's r²SCAN: in a polycrystal 3.53 km/s lengthwise and 1.81 in shear, from a bulk modulus of 54.1 GPa, a shear modulus of 22.0 GPa and a density of 6.71 g/cm³. Its acoustic impedance is 23.7 MRayl.", "The three waves' speeds in km/s are 3.63, 1.72 and 1.72 along a. Over all directions they range from 1.72 to 3.63.", "Debye temperature: 188 K, from a mean speed of 2.02 km/s, which is over the single crystal's directions and weights the slowest waves most.", "Cahill's model gives 0.38 W/(m K) at 300 K for the conductivity that its lattice would have as a glass, which is roughly the least that it could have.", "In r²SCAN it is a metal, whose electrons carry and scatter heat, so Slack's estimate is left out.", "A strain moves atoms by up to 0.08 Å, so a constant may depend on the strain's size."]}, "run_times": {"this_calculation": ["r²SCAN relaxation in a fixed cell for the elastic constants, 3 runs (14 atoms, 8×8×8 k-mesh): from 46 s (2 steps) to 4.2 min (6 steps) on 16 vCPUs, summing to 7.8 min.", "r²SCAN single point for the elastic constants (14 atoms, 8×8×8 k-mesh): 45 s on 16 vCPUs (Intel Xeon).", "Together these used 2.3 vCPU-hours."]}}